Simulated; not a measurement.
{"formula": "ErPtAl", "space_group": "Pnma", "property": "surface energy and work function", "of": {"face": "(1 0 0)", "termination": "Er, with Al at 0.78 Å beneath it as cut"}, "method": {"name": "r²SCAN on a slab", "program": "our DFT code", "known_error": "In our r²SCAN tests, work functions were 0.2 eV too low on average and up to 0.7 (37 faces of 16 crystals), and five elements' mean surface energies within 21% of measurement; compounds' are untested."}, "notes": ["The surface stress is rough: in our test on one face of a metal, it went from 0.8 to 1.9 N/m with the mesh and the thickness.", "The slab is bare and stoichiometric. A learned potential (PET-OMat) chose its cut and starting positions, from which r²SCAN relaxed it. A reconstruction may have been missed, and no other thickness was tried.", "The values leave out spin–orbit coupling.", "The remaining notes are on the crystal's structure and ground state.", "Er is calculated as trivalent, with its 4f electrons held in the core, so their moment and levels are left out. Its PAW file is pslibrary's, regenerated with an added f projector that was set by agreement with VASP.", "The ground state's values with spin–orbit coupling are our DFT code's without it, plus the changes that VASP finds in r²SCAN, since our DFT code can't add it with our PAW files that hold 4f electrons in the core."], "caution": "The crystal's structure or ground state is in some doubt; see the notes after the results.", "values": {"surface_energy_J_per_m2": 1.53, "work_function_eV": 2.88, "tensile_surface_stress_averaged_over_directions_N_per_m": 1.4, "outer_atoms_move_out_from_slab_middle_A": {"Er": -0.22}}, "structure": {"cell": {"a": 6.803, "b": 4.381, "c": 7.688}, "sites": [["Er", "4c", 0.0292, 0.25, 0.1808], ["Pt", "4c", 0.27, 0.25, 0.8821], ["Al", "4c", 0.1435, 0.25, 0.5629]], "relaxed_in": "r²SCAN", "starting_structure": "a calculated one from the Materials Project", "slab": {"atoms": 24, "thickness_A": 13.6, "surface_cell": {"a": 4.38, "b": 7.69, "gamma": 90.0}}}, "ground_state": {"method": "r²SCAN", "program": "our DFT code", "energy_above_hull_meV_per_atom": 0, "magnetic_order_without_4f_moments": "none"}, "notes_on_the_results": {"notes": ["The cut breaks 17.8 Er–Al (3.17 to 3.22 Å), 11.9 Er–Er (3.56 Å), 11.9 Er–Pt (3.03 Å), 5.9 Al–Al (3.09 Å) and 5.9 Pt–Al (2.58 Å) bonds per nm², for the two new faces together.", "The remaining notes are on the crystal's structure and ground state.", "Learned potentials relaxed some other structures of this formula and put them higher, and DFT didn't calculate them, so one may still be lower."]}, "run_times": {"this_property": ["The learned potential PET-OMat, first guess at the structure, which DFT may not use (12 atoms): 9 s on 4 vCPUs (AMD EPYC).", "The learned potential PET-OMat, screening and relaxations of candidate slabs, 3 runs (at most 112 atoms): from 47 s (1 face) to 4.1 min (13 faces) on 16 vCPUs (AMD EPYC), summing to 6.2 min.", "Our DFT code, r²SCAN relaxation in a fixed cell, 3 runs (cell with vacuum): from 24 s (24 atoms, 45 k-points, 4 steps) to 54 s (36 atoms, 36 k-points, 5 steps) on 16 vCPUs (AMD EPYC), summing to 2.0 min.", "Our DFT code, r²SCAN single point, 6 runs: from 17 s (12 atoms, 936 k-points) to 79 s (36 atoms, 78 k-points, cell with vacuum) on 16 vCPUs (AMD EPYC), summing to 3.4 min.", "Together these used 3.1 vCPU-hours.", "These runs were for 3 cuts of its faces together."]}}